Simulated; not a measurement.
{"property": "binding energies and charge levels of a defect pair", "host": "zinc-blende GaAs", "formula": "GaAs", "space_group": "F-43m", "defect": "Se on a site of As next to an interstitial H", "symbol": "Se_As–H_i", "method": "The defects' values and the gaps are calculated by DFT, and not measured. The main ones are the hybrid HSE06's, with r²SCAN's beside them where those were obtained. The program is the DFT code, a plane-wave PAW code, at 420 eV, with one mean-value k-point in each supercell. In every functional the cell is held at r²SCAN's lattice, and the host's sites and the distances between them are r²SCAN's. At each charge r²SCAN relaxed many starts in the small cell (sites, bonds made or broken, spins and random moves), and the best of those in the main cell. HSE06 then relaxed the best few at the charges that might be stable, with further starts where a carrier might settle on one atom. In the main cell the lowest states' energies add r²SCAN's change from that k-point to a 2×2×2 mesh. Charged cells have Kumagai and Oba's correction (Phys. Rev. B 89, 195205), by our own code, with the static permittivity. Band edges are the perfect crystal's in the same functional, a hybrid's from a coarse mesh plus r²SCAN's change to a fine one, and they aren't shifted to the measured gap. As a check of the size, r²SCAN's lowest structures were relaxed again in the large cell. There is no spin–orbit coupling, dispersion term or vibrational energy. Each run's spin is collinear and fixed. Open shells with no net spin were tried only on dangling bonds in a covalent crystal, or where some moments had turned over by themselves. Holes on separate anions were mostly tried only with parallel spins, so their net spin is undecided.", "known_error": "Against 60 measured levels of pairs, most of them in Si and none a deep one in an oxide, this method's HSE06 missed by 0.09 eV on average and by at most 0.42, so close levels or spins may be in the wrong order, and 14 of the 60 came out metastable or at or beyond a band's edge. Against 18 measured binding energies HSE06 missed by 0.21 eV on average and by at most 0.74, nearly always binding too strongly. Other functionals' values weren't checked against measurements. Levels in wide-gap oxides and nitrides are probably less sure, since they move with the share of exact exchange. The large cell moved about 95% of r²SCAN's levels and bindings by 0.09 eV or less, though it tends to move a layered host's further. Searching 61 defects again, with three times the random moves, found a lower state in HSE06 for 5 of them, by 0.2 to 0.5 eV, and at 7 of 183 stable charges.", "definitions": "The two parts are nearest neighbours of their kinds of site, and an interstitial lies beside its partner or on an atom beside it. A binding energy is the separate parts' energy less the pair's, so it's positive where they attract. At a fixed charge the parts share it in the cheapest way that their counted states allow, which may leave a hole (h⁺) or an electron (e⁻) to the crystal. At a given Fermi level each has its own stable charge, and electrons come and go at that level. A neutral defect is the lowest of its neutral state and its charged ones with their carriers given to the crystal, at the band's edge or self-trapped. Each charge has the lowest sites, shape and spin that were found for it, so a level may join states on unlike sites. Levels are thermodynamic. Stable charges, structures and unlabelled values are HSE06's. A level at or just beyond an edge is of a localised state, and may lie inside the real gap, above all where HSE06's is too narrow. Another functional's values are for the same charges, from its own valence band, and may lie outside its own gap. They're left out where no such state was obtained in it, or its lowest isn't counted. A state isn't counted if a carrier has over 30% of its weight spread on the far half of the atoms, so shallow, hydrogen-like levels are missing, and such a donor or acceptor shows as charged across the gap. Nor is one in which the host breaks down at an extreme charge, by joining its anions with more holes than the parts bring or by further atoms leaving their sites, though most that have a milder charge's shape do count, as do most pairs with v_O at +2. Such states weren't searched in full. A state's energy is its cell's less the perfect cell's, with its electrons exchanged at the valence band's top and no reservoir for its atoms. Its nearest atoms are in Å from its middle. An atom's moment is the spin in its share of the cell, which can be a neighbour's dangling bond's. A small v is a vacancy.", "notes_with_values_in_HSE06_unless_they_name_another_method": [], "band_gap_eV": {"HSE06": 1.35, "r2SCAN": 0.96}, "binding_energies": {"at_fixed_charge": [{"reaction": "Se_As(+1) + H_i(+1) → Se_As–H_i(+2)", "binding_eV": {"HSE06": -0.38, "r2SCAN": -0.37, "r2SCAN_in_the_large_cell": -0.36}}, {"reaction": "Se_As(+1) + H_i(-1) → Se_As–H_i(0)", "binding_eV": {"HSE06": 0.79, "r2SCAN": 0.78, "r2SCAN_in_the_large_cell": 0.78}}], "by_fermi_level_in_HSE06": [{"fermi_level": "the valence band's top", "reaction": "Se_As(+1) + H_i(+1) → Se_As–H_i(+2)", "binding_eV": {"HSE06": -0.38}}, {"fermi_level": "mid-gap", "reaction": "Se_As(+1) + H_i(+1) + 2 e⁻ → Se_As–H_i(0)", "binding_eV": {"HSE06": 0.32}}, {"fermi_level": "the conduction band's bottom", "reaction": "Se_As(+1) + H_i(-1) → Se_As–H_i(0)", "binding_eV": {"HSE06": 0.79}}], "between_neutral_defects_in_HSE06": {"binding_eV": {"HSE06": 1.67}, "with_their_carriers_in_the_crystal": ["Se_As(+1)", "H_i(+1)"]}}, "stable_charges_in_HSE06": [2, 0], "charge_transition_levels": [{"transition": "(+2/0)", "above_valence_band_eV": {"HSE06": 0.32, "r2SCAN": 0.13, "r2SCAN_in_the_large_cell": 0.13}, "below_conduction_band_in_HSE06_eV": 1.02}], "levels_of_metastable_charges_between": [{"transition": "(+2/+1)", "above_valence_band_eV": {"HSE06": 0.94, "r2SCAN": 0.67}, "below_conduction_band_in_HSE06_eV": 0.41}], "parts_alone": {"Se_As": {"stable_charges_in_HSE06": [1], "charge_transition_levels": []}, "H_i": {"stable_charges_in_HSE06": [1, -1], "charge_transition_levels": [{"transition": "(+1/-1)", "above_valence_band_eV": {"HSE06": 0.91, "r2SCAN": 0.7, "r2SCAN_in_the_large_cell": 0.7}, "below_conduction_band_in_HSE06_eV": 0.44}], "levels_of_metastable_charges_between": [{"transition": "(0/-1)", "above_valence_band_eV": {"HSE06": 0.43, "r2SCAN": 0.3, "r2SCAN_in_the_large_cell": 0.31}, "below_conduction_band_in_HSE06_eV": 0.92}]}}, "states": [{"method": "HSE06, with r²SCAN's change to the finer mesh in its energy", "charge": 2, "stable_for_fermi_levels_eV": [0.0, 0.32], "net_spin_μB": 0, "structure": "One H lies between the sites, with 1 As at 1.54 Å and 1 Ga at 1.86 Å. One Se lies on a 4-fold site of As, with 4 Ga at 2.48 to 2.60 Å and 1 H at 3.12 Å. Those two atoms are 3.12 Å apart. Of the host's other atoms, these have drawn apart: Ga–As from 2.45 to 3.38 Å.", "energy_eV": {"HSE06": -628.88}, "of_which_Kumagai_Oba_correction_eV": 0.362, "nearest_atoms": ["H -0.28 1.09 1.08", "Se 0.28 -1.09 -1.08", "As 0.51 2.01 2.02", "Ga -1.53 0.11 0.11", "Ga -1.22 -2.57 -2.56", "Ga 1.77 -2.55 0.46", "Ga 1.77 0.46 -2.54", "Ga 1.79 3.31 0.35", "Ga 1.79 0.34 3.31", "Ga -1.19 3.29 3.29", "As -2.61 1.84 -1.12", "As -2.61 -1.12 1.84"], "next_state_found": {"method": "HSE06", "higher_by_eV": {"HSE06": 0.28}, "net_spin_μB": 0, "structure": "One Se lies on a 4-fold site of As, with 4 Ga at 2.55 to 2.58 Å and 1 H at 2.79 Å. One H lies between the sites, with 1 As at 1.52 Å. Those two atoms are 2.79 Å apart."}}, {"method": "HSE06, with r²SCAN's change to the finer mesh in its energy", "charge": 1, "stable_for_fermi_levels_eV": null, "net_spin_μB": 1, "structure": "One Se lies 0.61 Å from a 4-fold site of As, with 1 H at 1.76 Å and 3 Ga at 2.52 to 2.53 Å. One H lies between the sites, with 1 Ga at 1.68 Å and 1 Se at 1.76 Å. Those two atoms are 1.76 Å apart. Its largest moments, in μB, are 0.37 on Se, 0.22 on H and 0.13 on Ga.", "energy_eV": {"HSE06": -627.938}, "of_which_Kumagai_Oba_correction_eV": 0.092}, {"method": "HSE06, with r²SCAN's change to the finer mesh in its energy", "charge": 0, "stable_for_fermi_levels_eV": [0.32, 1.35], "net_spin_μB": 0, "structure": "One Se lies on a 4-fold site of As, with 3 Ga at 2.49 Å. One H lies between the sites, with 1 Ga at 1.62 Å. Those two atoms are 4.93 Å apart.", "energy_eV": {"HSE06": -628.231}, "of_which_Kumagai_Oba_correction_eV": 0, "nearest_atoms": ["Se 1.42 -1.42 -1.42", "H -1.42 1.42 1.42", "Ga -0.49 0.49 0.49", "Ga -2.81 2.81 -0.04", "Ga -2.82 -0.04 2.82", "Ga 0.04 2.82 2.82", "Ga 0.04 -2.88 -2.88", "Ga 2.88 -0.04 -2.88", "Ga 2.88 -2.88 -0.04", "As -1.39 1.39 4.24", "As -1.39 4.24 1.39", "As -4.24 1.39 1.39", "As -1.44 -1.53 1.43", "As 1.53 1.44 1.43", "As -1.43 1.43 -1.53"], "next_state_found": {"method": "HSE06", "higher_by_eV": {"HSE06": 0.33}, "net_spin_μB": 0, "structure": "One H lies between the sites, with 1 Ga at 1.67 Å. One Se lies on a 4-fold site of As, with 4 Ga at 2.50 to 2.59 Å and 1 H at 2.72 Å. Those two atoms are 2.72 Å apart."}}], "search": {"charges_tried": [-2, -1, 0, 1, 2, 3, 4], "r2SCAN_relaxations_in_the_small_cell": 387, "r2SCAN_relaxations_in_the_main_cell": 30, "HSE06_relaxations": 12}, "host_crystal": {"lattice": "relaxed in r²SCAN", "primitive_cell_Å": ["2.8335 -2.8335 0.0000", "-2.8335 0.0000 -2.8333", "2.8335 2.8335 0.0000"], "atoms_Å": ["Ga 0.0000 0.0000 0.0000", "As 1.4167 -1.4167 -1.4167"], "static_permittivity_in_r2SCAN_xx_yy_zz": [13.6, 13.6, 13.6], "supercells": {"small": {"atoms": 64, "nearest_image_Å": 11.3}, "main": {"atoms": 216, "nearest_image_Å": 17.0, "matrix": [[3, 6, 3], [3, 0, 3], [3, 0, -3]], "k_point": [0.23, -0.23, -0.25]}, "large": {"atoms": 440, "nearest_image_Å": 23.7}}}, "run_times": ["search of many r²SCAN relaxations, four at a time, in the small cell, 11 runs (64 to 65 atoms): 944 to 2,735 s each on 16 vCPUs (AMD EPYC).", "r²SCAN relaxation, in the main cell: 72 s on 32 vCPUs (AMD EPYC).", "r²SCAN relaxation, in the main cell, 30 runs: 7 to 23 s each on one H100.", "HSE06 band edges, in the primitive cell (2 atoms): 15 s on 32 vCPUs (AMD EPYC).", "r²SCAN band edges, in the primitive cell, 2 runs (2 atoms): 6 to 25 s each on 32 vCPUs (AMD EPYC).", "HSE06 relaxation, in the main cell, 13 runs: 16 to 54 s each on one H100.", "r²SCAN single point, in the main cell on 2×2×2 k-points: 273 s on 32 vCPUs (AMD EPYC).", "r²SCAN single point, in the main cell on 2×2×2 k-points, 11 runs: 11 to 22 s each on one H100.", "r²SCAN single point, in the main cell, 5 runs: 5 to 9 s each on one H100.", "r²SCAN single point, in the main cell on 2×2×2 k-points: 510 s on 16 vCPUs (AMD EPYC).", "r²SCAN relaxation, in the large cell, 3 runs: 14 to 23 s each on one H100."]}